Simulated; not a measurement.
{"conductor": "Ru (hcp)", "grain_boundary": "asymmetric 77° boundary (9 -5 -4 -3)/(-3 8 -5 -7)", "guest": "O", "series": ["One O atom in each repeat of the asymmetric 77° boundary (9 -5 -4 -3)/(-3 8 -5 -7) of Ru (hcp)"], "method_of_the_energies": "Plane-wave PAW DFT in our DFT code, at 0 K, without vibrations or spin–orbit coupling. The periodic cell has 204 atoms, and two boundaries about 15 Å apart, which an inversion makes alike. r²SCAN relaxed its atoms (to 0.015 eV/Å, on a coarser mesh, and without the program's test for saddles) and its third vector. The energies are single points on a mesh of 24 k-points in the whole zone, in a single layer along the normal, with a Gaussian smearing of 0.15 eV extrapolated to none, and with the search for lower electronic states on. Those in PBEsol and RPBE are on r²SCAN's structures, scaled evenly to each method's own bulk volume. The plane waves fade out smoothly around 540 eV in r²SCAN, 510 eV in PBEsol and 510 eV in RPBE. The segregation energy is the cost of moving the guest to the boundary from the perfect crystal, so a negative one favours the boundary. In the perfect crystal the guest has the lowest of 3 forms that r²SCAN relaxed, in holes that a learned potential proposed or in an atom's place. That cell is fixed, and has 144 sites and 66 k-points. Any of the host's atoms that are gained or lost count at the bulk's energy. The clean boundary has the same cutoffs and k-points.", "method_of_the_resistance": "Landauer transmission at zero bias between two semi-infinite perfect crystals, from plane-wave PAW DFT in our DFT code, in r²SCAN, PBEsol and LAK (the meta-GGA of Lebeda, Aschebrock and Kümmel), all on one structure. The junction's potential comes from a slab of 306 atoms, with about 15 Å or more of each crystal, k-points that span 38 Å or more, a Gaussian smearing of 0.1 eV and no search for lower electronic states. Each crystal's potential comes from a bulk run of its own. The plane waves fade out smoothly around 540 eV in r²SCAN, 510 eV in PBEsol and 570 eV in LAK. The conductance per area, G, is averaged over the electrons' energies at 300 K, with the atoms at rest, and is summed over 62 inequivalent k-points in r²SCAN, on a fixed mesh of 12×10. With G₁ and G₂ the perfect crystals' ballistic conductances, the specific resistance is 1/G − (1/G₁ + 1/G₂)/2, a formula that takes the arriving electrons' directions to be randomised. 1 fΩ m² is 10⁻¹⁵ Ω m². The junction is one boundary of the periodic cell, cut midway to the next on each side, and not relaxed again. The program's second, refined self-consistent run was left out.", "structure_found_by": "The clean boundary is the lowest that r²SCAN relaxed after a search on learned potentials. The learned potential PET-MAD relaxed one O atom in each of 128 of the boundary's holes, which gave 116 unlike sites that lie within 4 Å of its plane and beside a disturbed atom. This series takes that potential's three lowest, and others spread evenly over its ranks. This one was number 73 from the lowest, and r²SCAN relaxed it, with no annealing. The guests repeat with the cell.", "tests": "For three lone O and C atoms at such boundaries in Ru and Cu, finer meshes at the boundary changed the segregation energy by at most 0.025 eV (2.5%). A finer sum over k-points, with 15 Å of each crystal in place of 11, changed the added resistance by at most 3% of itself. Thicker grains weren't tested with a guest. Without one, grains about 1.7 times as thick changed the resistance by 7% in MoSi2, by 4% in Cu and by under 2% in seven other conductors. On 15 ordered grain boundaries in 11 conductors, 25 Å of each crystal in the slab changed the resistance by at most 0.5%. As a second code, SIESTA with TBtrans repeated 21 of our smaller general boundaries and faults in PBEsol, on the same structures and by the same formula. Of those, 9 had guests, and all were drawn at random. Our DFT code's whole resistance differed from SIESTA's by a median 0.9%, and by at most 19%.", "lab_check": "We found no usable measurement of what a known amount of an impurity adds to a boundary's resistance. On elemental metals' clean boundaries this method missed its lab check, as in earlier studies, since real polycrystals resisted up to several times as much. These energies haven't been compared with measurements.", "geometry": {"chosen": "At random, from the boundaries with unlike planes on the two sides that fit a small periodic cell, are turned by over 15° and lie over 10° from a symmetric one. It stands for a general boundary, but isn't a draw from a real film's.", "lower grain": {"plane": "(9 -5 -4 -3)", "along_x": "[-1 -4 5 -3]"}, "upper grain": {"plane": "(-3 8 -5 -7)", "along_x": "[-4 -1 5 -3]"}, "disorientation_deg": 77, "that_smallest_equivalent_rotation's_axis_from_the_boundary's_normal_deg": 36, "largest_strain_of_either_grain_in_the_plane_percent": 0.14, "r²SCAN_lattice_constants_A": [2.704, 2.704, 4.262]}, "guests_per_nm2": 1.09, "segregation_energy_eV": {"r²SCAN": -0.56, "PBEsol": -0.57, "RPBE": -0.52}, "resistance": {"r²SCAN": {"specific_resistance_fOhm_m2": 0.769, "conductance_per_fOhm_m2": 0.7159, "perfect_crystal's_ballistic_conductance_per_fOhm_m2": {"lower grain": 1.53, "upper grain": 1.66}, "percent_of_channels_reflected": {"lower grain": 53.3, "upper grain": 56.8}, "percent_that_must_reflect_for_want_of_a_channel_at_the_same_wavevector_of_this_cell": {"lower grain": 1.0, "upper grain": 8.0}, "change_in_the_resistance_on_every_other_k_point_percent": -0.4}, "PBEsol": {"specific_resistance_fOhm_m2": 0.77, "conductance_per_fOhm_m2": 0.7136, "perfect_crystal's_ballistic_conductance_per_fOhm_m2": {"lower grain": 1.53, "upper grain": 1.65}, "percent_of_channels_reflected": {"lower grain": 53.2, "upper grain": 56.7}, "percent_that_must_reflect_for_want_of_a_channel_at_the_same_wavevector_of_this_cell": {"lower grain": 1.0, "upper grain": 8.0}, "change_in_the_resistance_on_every_other_k_point_percent": -0.3}, "LAK": {"specific_resistance_fOhm_m2": 0.778, "conductance_per_fOhm_m2": 0.7116, "perfect_crystal's_ballistic_conductance_per_fOhm_m2": {"lower grain": 1.53, "upper grain": 1.66}, "percent_of_channels_reflected": {"lower grain": 53.6, "upper grain": 57.1}, "percent_that_must_reflect_for_want_of_a_channel_at_the_same_wavevector_of_this_cell": {"lower grain": 1.0, "upper grain": 9.0}, "change_in_the_resistance_on_every_other_k_point_percent": -0.3}}, "its_range_across_methods_as_percent_of_their_mean": 1.2, "resistivity_that_one_such_boundary_across_a_line_every_10_nm_would_add_uOhm_cm": {"r²SCAN": 7.69, "PBEsol": 7.7, "LAK": 7.78}, "the_clean_boundary": {"r²SCAN_energy_J_m2": 1.85, "specific_resistance_fOhm_m2": {"r²SCAN": 0.704, "PBEsol": 0.706, "LAK": 0.713}}, "added_resistance": {"fOhm_m2": {"r²SCAN": 0.065, "PBEsol": 0.064, "LAK": 0.065}, "as_percent_of_the_clean": {"r²SCAN": 9.2, "PBEsol": 9.1, "LAK": 9.2}, "agreement": "Every method has the resistance rise.", "fOhm_m2_on_every_other_k_point": {"r²SCAN": 0.069, "PBEsol": 0.068, "LAK": 0.07}}, "the_boundary": {"about": "In r²SCAN, against the perfect crystal with as many atoms. An atom is disturbed if its dozen or so nearest neighbours lie, as a root mean square, over 0.26 Å from their places on either side. Those counts, the distances and the holes are of the host's atoms alone. A guest's neighbours reach to 1.25 times its shortest bond to another element, allowing for the atoms' sizes.", "guests": [{"height_over_the_boundary's_plane_A": 3.0, "neighbours_A": [["Ru", 1.91], ["Ru", 1.92], ["Ru", 1.93], ["Ru", 1.94]], "Voronoi_volume_A3": 10.0, "Bader_charge_e": -0.98}], "the_guest_in_the_bulk": {"sort": "an added atom", "neighbours_A": [["Ru", 1.88], ["Ru", 1.91], ["Ru", 1.91], ["Ru", 1.91]], "Voronoi_volume_A3": 9.9, "Bader_charge_e": -0.98}, "farthest_that_a_host_atom_moved_A": 0.45, "with_the_guests": {"repeat's_area_A2": 92.0, "excess_volume_A3_per_A2": 0.31, "disturbed_atoms_per_nm2": 36.9, "thickness_of_their_layer_A": 6.7, "change_in_pairs_within_3.24_A_per_nm2": {"Ru–Ru": -18.5}, "shortest_distances_A": {"Ru–Ru": {"here": 2.3, "in_the_bulk": 2.64}}, "roomiest_hole's_distance_to_its_atoms_A": {"here": 2.09, "in_the_bulk": 1.89}}, "clean": {"repeat's_area_A2": 92.0, "excess_volume_A3_per_A2": 0.25, "disturbed_atoms_per_nm2": 32.6, "thickness_of_their_layer_A": 5.1, "change_in_pairs_within_3.24_A_per_nm2": {"Ru–Ru": -18.5}, "shortest_distances_A": {"Ru–Ru": {"here": 2.28, "in_the_bulk": 2.64}}, "roomiest_hole's_distance_to_its_atoms_A": {"here": 2.13, "in_the_bulk": 1.89}}}, "structure": {"repeat_in_the_plane_A": [[8.3278, 0.0, 0.0], [-1.3171, 11.0508, 0.0]], "lower_crystal": {"fills_the_heights_below_A": 0.0, "vectors_A": [[8.3278, 0.0, 0.0], [-1.3171, 11.0508, 0.0], [3.945, -2.4985, 0.2934]], "atoms_A": [["Ru", 4.272, 11.716, -1.051], ["Ru", 3.614, 9.329, -0.122]]}, "atoms_between_A": [["Ru", 3.395, 1.716, 0.136], ["Ru", -0.767, 6.839, 0.153], ["Ru", 6.026, 10.281, 0.401], ["Ru", 3.18, 4.325, 0.465], ["Ru", 1.645, 7.785, 0.694], ["Ru", 7.123, 1.826, 0.766], ["Ru", 5.583, 5.269, 0.99], ["Ru", 1.421, 10.39, 1.054], ["Ru", 1.202, 2.766, 1.303], ["Ru", 5.368, 7.893, 1.32], ["Ru", 5.152, 0.276, 1.584], ["Ru", 0.987, 5.38, 1.631], ["Ru", -0.554, 8.845, 1.891], ["Ru", 4.939, 2.875, 1.94], ["Ru", 3.391, 6.328, 2.173], ["Ru", 0.55, 0.4, 2.258], ["Ru", 7.345, 3.818, 2.498], ["Ru", 3.163, 8.953, 2.524], ["Ru", 7.108, 6.455, 2.748], ["Ru", 2.965, 1.337, 2.817], ["Ru", 5.597, 9.897, 3.043], ["Ru", 2.732, 3.937, 3.077], ["Ru", 1.182, 7.399, 3.341], ["Ru", 6.698, 1.449, 3.41], ["Ru", 5.127, 4.856, 3.632], ["Ru", 0.98, 10.026, 3.712], ["Ru", 4.946, 7.487, 3.939], ["Ru", 0.776, 2.362, 3.986], ["Ru", 3.376, 10.974, 4.236], ["Ru", 0.572, 4.959, 4.287], ["Ru", -0.994, 8.474, 4.513], ["Ru", 4.564, 2.499, 4.646], ["Ru", 2.917, 5.981, 4.757], ["Ru", 0.184, 0.008, 4.964], ["Ru", 2.704, 8.573, 5.124], ["Ru", 6.932, 3.437, 5.162], ["Ru", 6.705, 6.008, 5.239], ["Ru", 2.584, 0.982, 5.505], ["Ru", 5.037, 9.531, 5.522], ["Ru", 2.347, 3.562, 5.645], ["Ru", 0.733, 7.012, 5.912], ["Ru", 6.339, 1.063, 6.034], ["Ru", 4.785, 4.53, 6.322], ["Ru", 0.604, 9.638, 6.328], ["Ru", 4.298, 7.069, 6.523], ["Ru", 0.503, 2.046, 6.717], ["Ru", 3.125, 10.628, 6.936], ["Ru", 0.145, 4.647, 7.007], ["Ru", 6.09, 8.919, 7.469], ["Ru", 4.391, 2.176, 7.499], ["Ru", 6.561, 6.333, 7.554], ["Ru", 2.041, 6.485, 7.954], ["Ru", 2.554, 3.932, 7.999], ["Ru", -0.745, 10.833, 8.178], ["Ru", -0.007, 8.137, 8.246], ["Ru", 3.725, 8.549, 8.377], ["Ru", 6.893, 1.433, 8.439], ["Ru", 6.297, 3.948, 8.466], ["Ru", 4.367, 5.701, 8.791], ["Ru", 1.641, 10.078, 8.978], ["Ru", 2.352, 1.556, 9.037], ["Ru", 0.341, 3.254, 9.286], ["Ru", -0.208, 5.808, 9.45], ["Ru", 5.484, 10.16, 9.665], ["Ru", 6.112, 7.596, 9.729], ["Ru", 4.753, 0.856, 9.841], ["Ru", 4.136, 3.363, 9.971], ["O", 3.224, 8.112, 10.197], ["Ru", 1.34, 7.701, 10.271], ["Ru", 2.177, 5.123, 10.292], ["Ru", 0.155, 0.947, 10.56], ["Ru", -0.514, 9.445, 10.571], ["Ru", 6.534, 2.668, 10.814], ["Ru", 5.941, 5.17, 10.851], ["Ru", 3.235, 9.756, 11.189], ["Ru", 4.076, 6.766, 11.259], ["Ru", 2.555, 0.254, 11.376], ["Ru", 1.933, 2.765, 11.418], ["Ru", -0.015, 4.523, 11.723], ["Ru", -0.676, 7.103, 11.796], ["Ru", 5.662, 8.843, 12.027], ["Ru", 6.327, 0.35, 12.037], ["Ru", 4.346, 2.071, 12.252], ["Ru", 3.685, 4.57, 12.379], ["Ru", 1.737, 6.367, 12.623], ["Ru", 1.058, 8.966, 12.643], ["Ru", -0.923, 10.712, 12.882], ["Ru", -0.246, 2.205, 12.933], ["Ru", 6.115, 3.928, 13.183], ["Ru", 5.48, 6.496, 13.286], ["Ru", 3.475, 8.251, 13.485], ["Ru", 2.802, 10.805, 13.518], ["Ru", 2.164, 1.502, 13.761], ["Ru", 1.512, 4.041, 13.831], ["Ru", -0.462, 5.799, 14.065], ["Ru", 7.205, 8.369, 14.112], ["Ru", 5.221, 10.107, 14.352], ["Ru", 5.883, 1.609, 14.405], ["Ru", 3.916, 3.347, 14.656], ["Ru", 3.257, 5.915, 14.699], ["Ru", 1.285, 7.672, 14.942], ["Ru", 0.621, 10.235, 14.988]], "upper_crystal": {"fills_the_heights_above_A": 15.117, "vectors_A": [[-8.3278, 0.0, 0.0], [1.3171, -11.0508, 0.0], [-2.6312, 4.303, 0.2932]], "atoms_A": [["Ru", 0.624, 10.22, 14.995], ["Ru", -0.907, 10.692, 12.893]]}}, "run_times": ["relaxations of the guest in the boundary's holes, on the learned potential PET-MAD (204 atoms): 318 s on 32 vCPUs (Intel Xeon).", "r²SCAN relaxation of the boundary with its guest, in our DFT code (204 atoms): 20 s on one H200.", "r²SCAN single points of the grains' perfect crystals, in our DFT code, 2 runs (2 atoms): 6 to 12 s each on one H200.", "r²SCAN relaxation of the clean boundary, in our DFT code (202 atoms): 14 s on one H200.", "relaxations of the guest in the perfect crystal's holes, on the learned potential PET-MAD (145 atoms): 95 s on 16 vCPUs (Intel Xeon).", "r²SCAN relaxation of the guest in the perfect crystal, in our DFT code, 3 runs (144 to 145 atoms): 184 to 344 s each on 16 vCPUs (AMD EPYC).", "r²SCAN single point of the perfect supercell, in our DFT code (144 atoms): 56 s on 16 vCPUs (AMD EPYC).", "r²SCAN single point of the guest in the perfect crystal, in our DFT code (145 atoms): 90 s on one H200.", "r²SCAN single point of the perfect supercell, in our DFT code (144 atoms): 72 s on one H200.", "PBEsol relaxation of the bulk, in our DFT code (2 atoms): 8 s on 16 vCPUs (AMD EPYC).", "PBEsol single point of the guest in the perfect crystal, in our DFT code (145 atoms): 56 s on one H200.", "PBEsol single point of the perfect supercell, in our DFT code (144 atoms): 40 s on one H200.", "RPBE relaxation of the bulk, in our DFT code (2 atoms): 9 s on 16 vCPUs (AMD EPYC).", "RPBE single point of the guest in the perfect crystal, in our DFT code (145 atoms): 57 s on one H200.", "RPBE single point of the perfect supercell, in our DFT code (144 atoms): 44 s on one H200.", "r²SCAN single point of the bicrystal with its guests, in our DFT code (204 atoms): 88 s on one H200.", "PBEsol single point of the bicrystal with its guests, in our DFT code (204 atoms): 40 s on one H200.", "PBEsol single points of the grains' perfect crystals, in our DFT code (2 atoms): 9 s on one H200.", "RPBE single point of the bicrystal with its guests, in our DFT code (204 atoms): 49 s on one H200.", "RPBE single points of the grains' perfect crystals, in our DFT code (2 atoms): 10 s on one H200.", "r²SCAN single point of the bicrystal, in our DFT code (202 atoms): 90 s on one H100.", "PBEsol single point of the bicrystal, in our DFT code (202 atoms): 56 s on one H200.", "RPBE single point of the bicrystal, in our DFT code (202 atoms): 45 s on one H200.", "r²SCAN transmission in our DFT code, 2 runs (305 to 306 atoms): 259 to 271 s each on one H200.", "PBEsol transmission in our DFT code, 2 runs (305 to 306 atoms): 231 to 236 s each on one H200.", "LAK transmission in our DFT code, 2 runs (305 to 306 atoms): 285 to 287 s each on one H200.", "r²SCAN relaxation of the boundary with its guests taken out again, in our DFT code (202 atoms): 22 s on one H200."]}